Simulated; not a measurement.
{"formula": "Zr3AuC", "space_group": "Cmcm", "property": "electric field gradients and quadrupole couplings", "method": {"name": "r²SCAN", "program": "dft", "known_error": "These runs use's own PAW data, which differ from the ground state's."}, "notes": ["The gradients are for atoms at rest. Vzz is the tensor's principal value of largest size. A coupling is the size of eQVzz/h, for the isotope's tabulated quadrupole moment Q (Stone, IAEA, INDC(NDS)-0833, 2021). A site's number counts its element's sites in the structure's order.", "Spin–orbit coupling is left out, which can move the gradients at and beside Au. In our tests it moved some heavy elements' by next to nothing, and Bi's in Bi₂Se₃ by over half."], "caution": "Some of these results are doubtful; see the notes after them.", "structure": {"cell": {"a": 3.395, "b": 11.755, "c": 9.096}, "sites": [["Zr", "4c", 0, 0.051, 0.25], ["Zr", "8f", 0, 0.3741, 0.0529], ["Au", "4c", 0, 0.7491, 0.25], ["C", "4a", 0, 0, 0]], "relaxed_in": "r²SCAN", "starting_structure": "a calculated one from the Open Quantum Materials Database"}, "values": {"sites": {"Zr1": {"Vzz_1e21_V_per_m2": -11.6, "asymmetry": 0.61, "isotope": "91Zr", "quadrupole_coupling_size_MHz": 49.4, "highest_NQR_line_MHz": 13.9}, "Zr2": {"Vzz_1e21_V_per_m2": 7.1, "asymmetry": 0.03, "isotope": "91Zr", "quadrupole_coupling_size_MHz": 30.2, "highest_NQR_line_MHz": 9.07}, "Au": {"Vzz_1e21_V_per_m2": 28.0, "asymmetry": 0.64, "Vzz_axis": "along a", "isotope": "197Au", "quadrupole_coupling_size_MHz": 370, "highest_NQR_line_MHz": 197}, "C": {"Vzz_1e21_V_per_m2": 0.37, "asymmetry": 0.18}}}, "ground_state": {"method": "r²SCAN", "program": "dft", "energy_above_hull_meV_per_atom": 0, "magnetic_order": "none"}, "notes_on_the_results": {"notes": ["By Löwdin's projections in the DFT code, Au's d orbitals hold 9.48 electrons, and dxy + dx²−y² − (dxz + dyz)/2 − dz² is −0.05, with z along the axis of Vzz. These counts move charge from anions to cations, so they compare only between sites with like neighbours, and to about 0.03 electron. A positive imbalance makes Vzz more positive, but uneven p orbitals, which aren't counted, often outweigh it.", "The gradient at Au is less sure than the known error says. Those of linear gold(I) were 11 to 38% too small, and those of square-planar gold(III) up to 1.9 mm/s off, most of all where the measured one is near zero.", "At Zr1, Zr2 and C, a coarser mesh of k-points may change the gradient by up to a quarter, or by 0.04 × 10²¹ V/m² where it is small."]}, "run_times": {"this_property": ["r²SCAN single point with electric field gradients (10 atoms, 2,304 k-points): 3.9 min on 4 vCPUs (Intel Xeon).", "r²SCAN single point with electric field gradients on a coarser k-mesh as a check (10 atoms, 1,152 k-points): 1.9 min on 4 vCPUs (Intel Xeon).", "r²SCAN single point (10 atoms, 576 k-points): 38 s on 4 vCPUs (AMD EPYC).", "Together these used 26 vCPU-minutes."]}}